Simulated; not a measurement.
{"formula": "FeSb2O6", "space_group": "P4_2/mnm", "property": "surface energy and work function", "of": {"face": "(1 0 0)", "termination": "3 O, with FeSb2 at 0.91 Å beneath it as cut"}, "method": {"name": "r²SCAN on a slab", "program": "dft", "known_error": "In our r²SCAN tests on four faces of Fe and Ni, work functions were 0.25 to 1.0 eV too low, and Fe's mean surface energy matched measurement; other magnets' are untested."}, "notes": ["The slab was started in the crystal's magnetic order, and no other was tried at the face.", "The surface stress is rough: in our test on one face of a metal, it went from 0.8 to 1.9 N/m with the mesh and the thickness.", "The moments are sizes, for each element's outermost atoms, however deep those lie. Each is within a sphere whose radius is about 0.4 of its atom's shortest bond, so a change in that bond at the face changes the value by that alone.", "The cut breaks 9.1 Sb–O (2.00 Å) and 4.5 Fe–O (2.05 Å) bonds per nm², for the two new faces together.", "The slab's atoms weren't shaken in DFT, so any distortion that orders the orbitals at the face may have been missed. In our tests with a U on six faces whose ions have a choice of orbitals, shaking lowered two surface energies, by 12 and 23%.", "The slab is bare and stoichiometric. A learned potential (PET-OMat) chose its cut and starting positions, from which r²SCAN relaxed it. A reconstruction may have been missed, and no other thickness was tried.", "The values leave out spin–orbit coupling.", "The remaining notes are on the crystal's structure and ground state.", "Without a U, r²SCAN can turn an insulating oxide or halide with moments into a metal.", "r²SCAN can give a metal moments that are too large, or that the real one lacks, and can choose the wrong order."], "caution": "Some of these results are doubtful; see the notes after them.", "structure": {"cell": {"a": 4.685, "c": 9.411}, "sites": [["Fe", "2a", 0, 0, 0], ["Sb", "4e", 0, 0, 0.3324], ["O", "4f", 0.3099, 0.3099, 0], ["O", "8j", 0.3022, 0.3022, 0.3283]], "relaxed_in": "r²SCAN", "starting_structure": "a calculated one from the Materials Project", "slab": {"atoms": 54, "thickness_A": 14.1, "surface_cell": {"a": 4.69, "b": 9.41, "gamma": 90.0}}}, "values": {"surface_energy_J_per_m2": 1.28, "work_function_eV": 5.83, "tensile_surface_stress_averaged_over_directions_N_per_m": 1.1, "outer_atoms_move_out_from_slab_middle_A": {"O": 0.03}, "moment_within_spheres_of_topmost_atoms_μB": {"Fe": 3.61}, "their_moment_within_spheres_in_the_crystal_μB": {"Fe": 3.54}}, "ground_state": {"method": "r²SCAN", "program": "dft", "energy_above_hull_meV_per_atom": 16, "magnetic_order": "ferromagnetic", "kind_of_order_is_decided_in_this_method": false}, "notes_on_the_results": {"notes": ["In r²SCAN+U (U = 2.5 eV on Fe) the crystal is a metal. Here it's relaxed and cut without the U, which our slabs keep only for closed shells, or for magnets with a clear gap. The slab's d or f electrons may still have settled in other orbitals than the crystal's, which isn't checked directly.", "The remaining notes are on the crystal's structure and ground state.", "Learned potentials relaxed some other structures of this formula and put them higher, and DFT didn't calculate them, so one may still be lower.", "The magnetic order is undecided, since the lowest states are too close to rank with confidence."]}, "run_times": {"this_property": ["The learned potential PET-OMat, first guess at the structure, which DFT may not use (18 atoms): 8 s on 4 vCPUs (Intel Xeon).", "The learned potential PET-OMat, screening and relaxations of candidate slabs, 4 runs: from 55 s (at most 96 atoms, 1 face) to 3.9 min (at most 96 atoms, 12 faces) on 16 vCPUs, summing to 8.2 min.", "r²SCAN relaxation in a fixed cell (72 atoms, 24 k-points, spin-polarised, cell with vacuum, 8 steps): 5.8 min on 16 vCPUs (AMD EPYC).", "r²SCAN single point (72 atoms, 54 k-points, spin-polarised, cell with vacuum): 6.8 min on 16 vCPUs (AMD EPYC).", "r²SCAN single point (18 atoms, 1,080 k-points, spin-polarised): 4.7 min on 4 vCPUs (Intel Xeon 6975P-C).", "r²SCAN relaxation in a fixed cell (36 atoms, 64 k-points, spin-polarised, cell with vacuum, 6 steps): 1.9 min on 16 vCPUs (Intel Xeon).", "r²SCAN relaxation in a fixed cell, 2 runs (spin-polarised, cell with vacuum): 9 s (72 atoms, 36 k-points, 6 steps) and 11 s (54 atoms, 32 k-points, 11 steps) on one H100 GPU.", "r²SCAN single point, 3 runs (spin-polarised): from 40 s (18 atoms, 1,008 k-points) to 3.1 min (36 atoms, 144 k-points, cell with vacuum) on 16 vCPUs, summing to 6.1 min.", "r²SCAN single point, 2 runs (spin-polarised): 4.1 min (36 atoms, 567 k-points) and 5.0 min (18 atoms, 1,008 k-points) on 4 vCPUs (Intel Xeon).", "r²SCAN single point (54 atoms, 72 k-points, spin-polarised, cell with vacuum): 8 s on one H100 GPU.", "Together these used 8.6 vCPU-hours and 29 s of an H100.", "These runs were for 4 cuts of its faces together."]}}